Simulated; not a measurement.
{"formula": "KNi(SO4)2", "space_group": "P-3", "property": "magnetic ground state among collinear orders", "method": {"name": "r²SCAN+U (U = 2.4 eV on Ni)", "program": "dft", "known_error": "On oxides and halides with a U in our tests, it told rightly whether a magnet has a net moment or is an antiferromagnet in 158 of 184, missed measured ordered moments by 0.3 μB on average, and gave an order to 10 of 11 that really have none. Its competing phases and elements may have used any of our builds. Put on one zero, their energies agreed within 0.13 meV per atom in nine of ten, but about one magnetic run in fifty ended in another state."}, "notes": ["The moments are spins alone, and a site's is that within a sphere whose radius is about 0.4 of its atom's shortest bond.", "A label such as O1 counts that element's sites, in the structure's order.", "In our tests on oxides of divalent Mn or Ni, the gap in r²SCAN with a U was mostly too narrow, by up to 1.8 eV."], "caution": "Some of these results are doubtful; see the notes after them.", "values": {"magnetic_order": "antiferromagnetic", "kind_of_order_is_decided_in_this_method": true, "net_moment_μB_per_formula_unit": 0.0, "site_moments_μB": {"Ni": [1.4, -1.4], "O1": [0.06, -0.06], "O2": [0.06, -0.06]}, "list_of_orders": [{"order": "the ground state's order (spins opposed in none of the Ni–Ni pairs at 4.69 Å, all at 4.76 Å and all at 8.01 Å)", "energy_meV_per_magnetic_atom": -1.7}, {"order": "spins opposed in none of the Ni–Ni pairs at 4.69 Å, all at 4.76 Å and none at 8.01 Å", "energy_meV_per_magnetic_atom": -1.6}, {"order": "parallel spins", "energy_meV_per_magnetic_atom": 0}, {"order": "spins opposed in none of the Ni–Ni pairs at 4.69 Å, none at 4.76 Å and all at 8.01 Å", "energy_meV_per_magnetic_atom": 0.4}, {"order": "spins opposed in all of the Ni–Ni pairs at 4.69 Å, half at 4.76 Å and none at 8.01 Å", "energy_meV_per_magnetic_atom": 6.1}]}, "structure": {"cell": {"a": 4.745, "c": 7.998}, "sites": [["K", "1a", 0, 0, 0], ["Ni", "1b", 0, 0, 0.5], ["S", "2d", "1/3", "2/3", 0.29], ["O", "2d", "1/3", "2/3", 0.1076], ["O", "6g", 0.0529, 0.3559, 0.3494]], "relaxed_in": "r²SCAN+U (U = 2.4 eV on Ni)", "starting_structure": "a calculated one from the Alexandria database"}, "ground_state": {"method": "r²SCAN+U", "program": "dft", "energy_above_hull_meV_per_atom": 54}, "notes_on_the_results": {"notes": ["By their coarse meshes of k-points, the list's energies can be several meV off.", "Spins are opposed in 2/3 of the Ni–Ni pairs at 4.74 Å. The spins form alternating (011) layers, 3.7 Å apart.", "This is the lowest state found from 14 collinear starts. The list's distances and energies, per Ni, are from rougher runs with fewer k-points, on one structure close to the final one. With the two compared states relaxed and with the full k-points, this state lies 2.0 meV per Ni below parallel spins.", "Parallel spins gain 16.2 meV per Ni on leaving the crystal's symmetry, under which the electrons share a degenerate level's orbitals equally. That comes from filling some of those orbitals rather than others, together with the distortion, and mostly from the filling if the atoms hardly move. The comparison of the orders allows for it.", "A distortion to a lower symmetry strains the crystal by up to 1.9% and shifts atoms by up to 0.05 Å, which is averaged out in the structure that is given. Before that averaging, Ni has 6 O (4 at 1.94 and 2 at 2.07 Å).", "The electrons with a U may settle in several states, and this is the lowest that a search found in this cell. A run that starts from free atoms' orbitals, with high parallel spins, ends instead in a metal. That lies 11 meV per atom above the lowest state that a search of the orbitals finds, with both on a starting guess that a learned potential had relaxed and DFT hadn't."]}}